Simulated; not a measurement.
{"formula": "Ca2Pt2In", "space_group": "Immm", "property": "Bader charges", "method": {"name": "r²SCAN, with Bader's analysis of the density", "program": "our DFT code", "known_error": "In our tests on over 100 crystals, our DFT code's and VASP's mean charges of an element differed by 0.01 e in the median, and by about 0.3 e at most, in perchlorates, where our DFT code's match a calculation with all the electrons."}, "notes": ["A Bader charge is not an oxidation state: in a salt it's usually smaller, and in an alloy it also counts how the atoms share the space.", "Our own script averages the atoms' charges, and gives any maximum of the density on a bond between two like atoms of a non-metal or metalloid to those atoms.", "Electrons between the atoms, as in an electride, count as an atom's unless the density has a maximum there.", "The values leave out spin–orbit coupling."], "structure": {"cell": {"a": 4.446, "b": 5.838, "c": 8.683}, "sites": [["Ca", "4i", 0, 0, 0.3013], ["Pt", "4g", 0, 0.2688, 0], ["In", "2b", 0, 0.5, 0.5]], "relaxed_in": "r²SCAN", "starting_structure": "a calculated one from the Alexandria database"}, "values": {"mean_charges_e": {"Ca": 1.39, "Pt": -1.44, "In": 0.11}, "mean_basin_volumes_Å3": {"Ca": 13.9, "Pt": 30.1, "In": 24.6}}, "ground_state": {"method": "r²SCAN", "program": "our DFT code", "energy_above_hull_meV_per_atom": 21, "magnetic_order": "none"}, "notes_on_the_results": {"notes": ["The remaining notes are on the crystal's structure and ground state.", "The crystal lies 21 meV per atom above another structure of this formula, one from the Materials Project in space group C2/c."]}, "run_times": {"this_property": ["Our DFT code, r²SCAN single point with Bader charges (5 atoms, 864 k-points): 24 s on 4 vCPUs (Intel Xeon)."]}}